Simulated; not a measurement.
{"formula": "Al8SbAs7", "space_group": "F-43m", "property": "a dopant's or impurity's charge states, levels and formation energy", "of": {"defect": "Mn on Al's site", "site": ["Al", "16e", 0.13, 0.13, 0.13]}, "series": ["Guests on Al's site in Al8SbAs7 (F-43m)", "Mn on Al's site in different crystals"], "results": {"r²SCAN": {"method": {"name": "r²SCAN supercell at one k-point, searched from several starting structures in PBEsol, corrected for its size, and set against HSE06's band edges, with the energies of the states that are stable or nearly so from a larger supercell of 128 atoms at four k-points", "program": "VASP 6.6.1 for the supercells and the alignment of the band edges, and our DFT code for the host's permittivities, gap in HSE06 and competing phases, with our own scripts for the search, the relaxations and the size correction", "known_error": "As it's run here, against 45 measured levels of 3d metals on a site (19 in Si or Ge), this method was 0.21 eV off on average, or 17% of the gap (101% at worst), and mostly too high, where guessing mid-gap is 24% off. Any that it didn't find in the gap (8) count as at its edge. That missed our pass mark, since it often mistook the change from one guest to another. As it's run here, 30 levels of 3d metals were 0.19 eV from measured ones on average, or 22% of their mean depth, and mostly too high. Any that it didn't find in the gap (1) count as at its edge. The tests of the method as it's run here weren't blind: the calculation, and our rules for which values count, were refined after results on those cases had been seen, though nothing was fitted to them. With earlier builds and no larger supercell, a blind test passed our mark on 28 levels of Ti to Cu, nearly all in tetrahedral semiconductors, whose depths were 0.18 eV from measured ones on average (21% of the mean depth), though both in gaps of over 3.5 eV were 0.8 eV too high. Formation energies were checked only for 8 interstitial 3d metals in Si, and were 0.43 eV (16%) from measured ones on average, and mostly too low.", "formation_energies": "They are VASP's, all raised by 0.01 eV, which is our DFT code's difference from it on single points at a charge of 0, each with its own elements. That is because VASP's PAW files here are lighter."}, "values": {"host_band_gap_in_HSE06_eV": 1.65, "stable_charges": [0, -1], "further_charges_may_be_stable": true, "transition_levels": [{"charges": "0/-1", "above_valence_band_eV": 0.84, "below_conduction_band_eV": 0.82}], "formation_energy_with_fermi_level_at_valence_band_top_eV": {"0": 1.08, "-1": 1.92}, "formation_energy_with_fermi_level_in_mid_gap_eV": 1.08, "growth_for_these_energies": {"favours_the_defect": "most", "chemical_potentials_from_elements_at_0_K_eV": {"Mn": -0.43, "Al": -0.36}, "in_equilibrium_with": ["the phases into which the crystal would decompose, in its place", "solid AlSb from the Materials Project", "solid MnSb from the Materials Project"]}, "unpaired_electrons": {"0": 4, "-1": 5}, "capture_of_a_carrier": {"check_of_the_relaxation_energy": {"method": "r²SCAN in VASP, on its own structures, corrected for each cell's size", "in_the_first_supercell_at_one_k_point_eV": 0.13, "in_128_atoms_with_four_k_points_eV": 0.14}, "charge_before": -1, "captures": "hole", "zero_phonon_line_eV": 0.84, "relaxation_energy_eV": 0.13, "mean_phonon_energy_meV": 36, "huang_rhys_factor": 3.6, "classical_barrier_to_nonradiative_capture_eV": 0.95, "emission_peak_if_radiative_eV": 0.71, "emission_width_at_300_K_eV": 0.21}}, "bader_charges": {"method": "Bader's partition of r²SCAN's density in our DFT code, on VASP's structures and spins, in units of e. They are usually much smaller than formal charges.", "by_the_cell's_charge": {"0": {"guest": 0.88, "atom_that_it_replaces": 2.07, "nearest_neighbours": [{"element": "Sb", "count": 1, "mean_charge": -1.49, "in_the_perfect_crystal": -1.97}, {"element": "As", "count": 3, "mean_charge": -1.87, "in_the_perfect_crystal": -2.09}]}, "−1": {"guest": 0.89, "atom_that_it_replaces": 2.07, "nearest_neighbours": [{"element": "Sb", "count": 1, "mean_charge": -1.79, "in_the_perfect_crystal": -1.97}, {"element": "As", "count": 3, "mean_charge": -1.96, "in_the_perfect_crystal": -2.09}]}}}, "second_code": {"method": "Our DFT code repeated the stable states in r²SCAN as single points on VASP's structures and spins, with its own PAW files and its own energies of the elements. It then searched each for a lower electronic state, with the spin free and the atoms held. The structures, the band edges, any change in a larger supercell and any hydrogen-like estimate are taken from the first calculation, so those aren't checked.", "levels_above_valence_band": {"(0/−1)": {"VASP_eV": 0.84, "dft_eV": 0.83, "difference_as_percent_of_the_gap": -0.3}}, "formation_energy_from_the_elements_in_mid_gap": {"VASP_eV": 1.0, "dft_eV": 1.02, "difference_as_percent": 1.5}, "search_by_charge": {"0": "It found no state more than 0.05 eV lower.", "−1": "It found no state more than 0.05 eV lower."}}}, "HSE06": {"method": {"name": "HSE06 supercell at one k-point, with the atoms relaxed from where r²SCAN left them after a search in PBEsol, and corrected for its size, with r²SCAN's changes of energy in a larger supercell of 128 atoms at four k-points", "program": "Our DFT code, after the semilocal runs in VASP 6.6.1, with our own scripts for the search, the relaxations and the size correction", "known_error": "As it's run here, against 45 measured levels of 3d metals on a site (19 in Si or Ge), this method was 0.18 eV off on average, or 16% of the gap (101% at worst), where guessing mid-gap is 24% off. Any that it didn't find in the gap (7) count as at its edge. That missed our pass mark, since it often mistook the change from one guest to another. As it's run here, 30 levels of 3d metals were 0.18 eV from measured ones on average, or 21% of their mean depth. Any that it didn't find in the gap (5) count as at its edge. The tests of the method as it's run here weren't blind: the calculation, and our rules for which values count, were refined after results on those cases had been seen, though nothing was fitted to them."}, "values": {"host_band_gap_eV": 1.66, "stable_charges": [0, -1], "further_charges_may_be_stable": true, "transition_levels": [{"charges": "0/-1", "above_valence_band_eV": 0.61, "below_conduction_band_eV": 1.05}], "capture_of_a_carrier": {"check_of_the_relaxation_energy": {"method": "r²SCAN in VASP, on its own structures, corrected for each cell's size", "in_the_first_supercell_at_one_k_point_eV": 0.14, "in_128_atoms_with_four_k_points_eV": 0.15}, "charge_before": 0, "captures": "electron", "zero_phonon_line_eV": 1.05, "relaxation_energy_eV": 0.14, "mean_phonon_energy_meV": 37, "huang_rhys_factor": 3.8, "classical_barrier_to_nonradiative_capture_eV": 1.49, "emission_peak_if_radiative_eV": 0.91, "emission_width_at_300_K_eV": 0.22}}}, "DD-RSH-CAM": {"method": {"name": "DD-RSH-CAM supercell at one k-point, with the atoms relaxed from where r²SCAN left them after a search in PBEsol, and corrected for its size, with r²SCAN's changes of energy in a larger supercell of 128 atoms at four k-points", "program": "Our DFT code, after the semilocal runs in VASP 6.6.1, with our own scripts for the search, the relaxations and the size correction", "known_error": "As it's run here, against 42 measured levels of 3d metals on a site (19 in Si or Ge), this method was 0.23 eV off on average, or 19% of the gap (89% at worst), where guessing mid-gap is 24% off. Any that it didn't find in the gap (7) count as at its edge. That missed our pass mark, since it often mistook the change from one guest to another. It gave no value for 3 more. As it's run here, 27 levels of 3d metals were 0.44 eV from measured ones on average, or 51% of their mean depth. We count that as a miss. Any that it didn't find in the gap (7) count as at its edge. It gave no value for 3 more, which may be the harder ones. The tests of the method as it's run here weren't blind: the calculation, and our rules for which values count, were refined after results on those cases had been seen, though nothing was fitted to them."}, "values": {"host_band_gap_eV": 1.78, "stable_charges": [0, -1], "further_charges_may_be_stable": true, "transition_levels": [{"charges": "0/-1", "above_valence_band_eV": 0.62, "below_conduction_band_eV": 1.17}], "capture_of_a_carrier": {"check_of_the_relaxation_energy": {"method": "r²SCAN in VASP, on its own structures, corrected for each cell's size", "in_the_first_supercell_at_one_k_point_eV": 0.14, "in_128_atoms_with_four_k_points_eV": 0.15}, "charge_before": 0, "captures": "electron", "zero_phonon_line_eV": 1.17, "relaxation_energy_eV": 0.14, "mean_phonon_energy_meV": 35, "huang_rhys_factor": 4.1, "classical_barrier_to_nonradiative_capture_eV": 1.85, "emission_peak_if_radiative_eV": 1.02, "emission_width_at_300_K_eV": 0.22}}}}, "agreement": "The functionals r²SCAN, HSE06 and DD-RSH-CAM agree that this defect can turn negative (an acceptor level), and that it is stable at a charge of 0 and −1. A level counts here however deep it is, and needn't dope the crystal. Further charges may be stable in each. The one level that can be compared is (0/−1): r²SCAN, HSE06 and DD-RSH-CAM put it 51%, 37% and 35% of the way up their gaps, and differ by 16% of the gap. These results aren't independent: the hybrids start from r²SCAN's structures and spins, or from each other's, and try no other charge, and r²SCAN takes HSE06's band edges.", "formation_energy_from_the_elements_in_mid_gap": {"about": "The guest comes from its element at 0 K, and any atom that it replaces returns to its own, so no compound limits their chemical potentials. The Fermi level is in the middle of HSE06's gap, and each method has its own lowest charge there. The elements have r²SCAN's structures and magnetic orders in each method, but for weak moments and moves worth under 0.05 eV, and any change that r²SCAN found in a larger supercell is added in each. Unless it's noted otherwise, the r²SCAN and rev-vdW-DF2 values are VASP's, shifted by our DFT code's difference from it on single points in r²SCAN. The HSE06 value comes from the same code and supercells as its levels, with no dispersion forces. The rev-vdW-DF2 value comes from single points in VASP on r²SCAN's structures and spins, at each charge within 0.5 eV of the lowest in r²SCAN. HSE06's and rev-vdW-DF2's formation energies haven't been checked against measurements. The charge in mid-gap is 0 in r²SCAN, −1 in HSE06, 0 in rev-vdW-DF2. HSE06's value rests on elemental Mn, and a hybrid is poorly suited to a magnetic metal.", "r²SCAN": {"program": "VASP, shifted towards our DFT code", "charge": 0, "energy_eV": 1.02}, "HSE06": {"program": "our DFT code", "charge": -1, "energy_eV": 0.47, "by_charge_with_fermi_level_at_valence_band_top_eV": {"0": 0.69, "−1": 1.3}}, "rev-vdW-DF2": {"program": "VASP, shifted towards our DFT code", "charge": 0, "energy_eV": 1.52}, "agreement": {"on_the_sign": "they agree", "spread_eV": 1.05, "spread_as_percent_of_the_mean_size": 105}}, "explaining_quantities": {"about": "These are for the first supercell, and the charges that came out stable, except those whose energy is only an estimate. Each functional relaxes from the last one's structure, and stops once it's predicted to gain under 8 meV more (16 in r²SCAN, after its first step), so distances may be a few hundredths of an Å off its own minimum, or still the last one's. One k-point can split bonds that should be equal, by as much as 6% for a soft centre in a narrow gap, and so a splitting of that size doesn't show a real distortion. A guest's move off its site may be false too. Orbitals are Kohn–Sham ones at the supercell's one k-point, which misses the band edges, and count from that functional's own valence-band top with no correction for the cell's charge, so they aren't transition levels. The nearest atoms needn't all be bonded.", "host_band_edges_on_r²SCAN's_structure_with_the_mean_potentials_aligned": {"r²SCAN": {"valence_band_top_eV": 0.0, "conduction_band_bottom_eV": 1.37}, "HSE06": {"valence_band_top_eV": -0.25, "conduction_band_bottom_eV": 1.4}}, "host_static_permittivity_in_r²SCAN_principal_values": [10.5, 10.5, 10.5], "r²SCAN": {"moments_and_shares": "within VASP's atomic spheres", "nearest_atoms_of_the_replaced_atom_Å": {"As": [2.46, 2.46, 2.46], "Sb": [2.59]}, "by_charge": {"0": {"nearest_atoms_Å": {"As": [2.46, 2.46, 2.48], "Sb": [2.66]}, "guest_off_its_site_Å": 0.16, "largest_move_of_a_host_atom_Å": 0.09, "the_cell's_moment_μB": 4, "moment_on_the_guest_μB": 4.01, "highest_filled_orbital": {"eV": 0.11, "percent_on_the_guest": 19}, "lowest_empty_orbital": {"eV": 0.57, "percent_on_the_guest": 26}}, "-1": {"nearest_atoms_Å": {"As": [2.49, 2.49, 2.5], "Sb": [2.67]}, "guest_off_its_site_Å": 0.16, "largest_move_of_a_host_atom_Å": 0.09, "the_cell's_moment_μB": 5, "moment_on_the_guest_μB": 4.22, "highest_filled_orbital": {"eV": 0.53, "percent_on_the_guest": 27}, "lowest_empty_orbital": {"eV": 1.85, "percent_on_the_guest": 12}}}}, "HSE06": {"moments_and_shares": "Hirshfeld's and Voronoi's, in our DFT code", "nearest_atoms_of_the_replaced_atom_Å": {"As": [2.46, 2.46, 2.46], "Sb": [2.58]}, "by_charge": {"0": {"nearest_atoms_Å": {"As": [2.49, 2.49, 2.5], "Sb": [2.71]}, "guest_off_its_site_Å": 0.16, "largest_move_of_a_host_atom_Å": 0.12, "the_cell's_moment_μB": 4, "moment_on_the_guest_μB": 4.32, "highest_filled_orbital": {"eV": 0.02, "percent_on_the_guest": 7}, "lowest_empty_orbital": {"eV": 0.75, "percent_on_the_guest": 14}}, "-1": {"nearest_atoms_Å": {"As": [2.51, 2.51, 2.52], "Sb": [2.66]}, "guest_off_its_site_Å": 0.14, "largest_move_of_a_host_atom_Å": 0.1, "the_cell's_moment_μB": 5, "moment_on_the_guest_μB": 4.5, "highest_filled_orbital": {"eV": 0.37, "percent_on_the_guest": 14}, "lowest_empty_orbital": {"eV": 2.16, "percent_on_the_guest": 3}}}}, "DD-RSH-CAM": {"moments_and_shares": "Hirshfeld's and Voronoi's, in our DFT code", "nearest_atoms_of_the_replaced_atom_Å": {"As": [2.46, 2.46, 2.46], "Sb": [2.58]}, "by_charge": {"0": {"nearest_atoms_Å": {"As": [2.53, 2.53, 2.54], "Sb": [2.78]}, "guest_off_its_site_Å": 0.16, "largest_move_of_a_host_atom_Å": 0.14, "the_cell's_moment_μB": 4, "moment_on_the_guest_μB": 4.59, "highest_filled_orbital": {"eV": -0.02, "percent_on_the_guest": 5}, "lowest_empty_orbital": {"eV": 0.84, "percent_on_the_guest": 10}}, "-1": {"nearest_atoms_Å": {"As": [2.55, 2.55, 2.56], "Sb": [2.68]}, "guest_off_its_site_Å": 0.13, "largest_move_of_a_host_atom_Å": 0.13, "the_cell's_moment_μB": 5, "moment_on_the_guest_μB": 4.69, "highest_filled_orbital": {"eV": 0.29, "percent_on_the_guest": 10}, "lowest_empty_orbital": {"eV": 2.28, "percent_on_the_guest": 2}}}}}, "structure": {"host": {"relaxed_in": "r²SCAN", "relaxed_by": "our DFT code", "cell": {"a": 11.485}, "sites": [["Al", "16e", 0.13, 0.13, 0.13], ["Al", "16e", 0.6246, 0.6246, 0.6246], ["Sb", "4a", 0, 0, 0], ["As", "4b", 0.5, 0.5, 0.5], ["As", "24g", 0.5005, 0.25, 0.25]], "starting_structure": "an ordered model of a disordered alloy, made by putting other elements into a structure from the Materials Project or the Crystallography Open Database and relaxing it with the learned potential PET-OMat"}, "defect_in_r²SCAN": {"supercell_vectors_Å": [[0.0, 11.485, 0.0], [-11.485, 0.0, 0.0], [0.0, 0.0, 11.485]], "the_16_nearest_atoms_from_the_guest_by_charge_Å": {"0": [["As", 1.3, -1.67, 1.25], ["As", -1.67, 1.3, 1.25], ["As", 1.29, 1.29, -1.68], ["Sb", -1.52, -1.52, -1.57], ["Al", -0.1, 2.67, 2.61], ["Al", 2.67, -0.1, 2.61], ["Al", 2.67, 2.67, -0.16], ["Al", -0.13, -3.03, 2.72], ["Al", -3.03, -0.13, 2.72], ["Al", 2.77, -3.03, -0.18], ["Al", -3.03, 2.77, -0.18], ["Al", 2.75, -0.13, -3.06], ["Al", -0.13, 2.75, -3.06], ["Al", -3.05, -3.05, -0.09], ["Al", -0.03, -3.04, -3.08], ["Al", -3.04, -0.02, -3.08]], "-1": [["As", 1.34, -1.65, 1.3], ["As", -1.65, 1.34, 1.31], ["As", 1.32, 1.32, -1.67], ["Sb", -1.53, -1.53, -1.57], ["Al", 2.68, -0.12, 2.64], ["Al", -0.12, 2.68, 2.64], ["Al", 2.67, 2.67, -0.16], ["Al", -3.02, -0.13, 2.71], ["Al", -0.12, -3.02, 2.71], ["Al", -3.02, 2.74, -0.16], ["Al", 2.74, -3.02, -0.16], ["Al", -0.13, 2.73, -3.05], ["Al", 2.73, -0.13, -3.05], ["Al", -3.04, -3.04, -0.15], ["Al", -0.1, -3.05, -3.08], ["Al", -3.05, -0.1, -3.08]]}}}, "notes": {"on all the methods": ["Charges from +4 to −4 were calculated, in a supercell of 64 atoms whose images lie 11.5 Å apart. There, at one mean-value k-point, away from Γ, VASP relaxed 101 defect structures with PBEsol, and then, with r²SCAN, the best at each charge that the defect held. A relaxation stops, often at its first step in the second functional, once it is predicted to gain under 4 meV more in the first or 8 meV in the second (16 after its first step), and that gain is counted. One that runs out of steps may have up to 50 meV left. The size correction (after Kumagai and Oba) uses a static permittivity of 10.5. Of the structures in PBEsol, 12 began from random distortions on the reported site, at charges of +1, 0 and −1. Where PBEsol left other forms near the best there, the lowest few were relaxed in r²SCAN too. That stage found no clearly lower state that is counted. Each of two sites of Al had its own search through the charges. The numbers here are for the site Al1, on which the defect costs least in r²SCAN, to within 0.05 eV, at a charge of 0.", "The levels on the other site are only for information, and are from r²SCAN's energies in the first supercell, counted from HSE06's valence-band top. On Al2 it costs 0.13 eV less in mid-gap, and has (0/−1) at 0.18 eV.", "Only the nearest neighbours are listed, so longer bonds may be left out.", "An element's sites are numbered in the order in which the structure lists them.", "Every value leaves out spin–orbit coupling, which in r²SCAN narrows the host's gap by 0.13 eV (9%).", "The host was relaxed with its symmetry kept. On a coarser k-mesh that both codes took, VASP's gap with the supercell's PAW files differs from our DFT code's in HSE06 by +0.020 eV (+1.2%), and in DD-RSH-CAM by +0.085 eV (+4.8%). The conduction-band bottom is set by our DFT code's gap, so depths below it from VASP's cells would change by as much against VASP's own.", "DD-RSH-CAM's share of exact exchange comes from the electronic permittivity in r²SCAN, and wasn't made self-consistent. Fitted to the screening in the random-phase approximation on r²SCAN's bands, its inverse range is 1.18 Å⁻¹.", "The search can still miss a lower structure. In 91 settled defects of a random sample, twelve further random starting structures at each charge that they held lowered the least energy at some Fermi level by over 0.1 eV in 11, in r²SCAN's first supercell. The median of those falls was 0.4 eV (17% of the gap), and the largest 1.9 eV. Counting unstable charges too, 27 of 424 states fell by over 0.1 eV. This record's values include no such further random structures.", "To scale any error here, 0.1 eV is 6% of this crystal's gap in HSE06. The tests and other runs of ours that the methods' notes cite mostly used earlier builds of the programs."], "on r²SCAN": ["Aligned by the mean electrostatic potential, HSE06's valence-band top lies 0.25 eV below r²SCAN's, and its conduction-band bottom 0.03 eV above r²SCAN's, whose gap is 1.37 eV with the supercell's settings. Unless it is said below, a deep level stays put while those edges move, so its depth changes by that edge's shift.", "With r²SCAN, VASP also relaxed the states that are stable or nearly so in a larger supercell, of 128 atoms whose images lie 16.2 Å apart, and corrected them likewise. That changed their energies by +0.09 eV at 0 and +0.02 eV at −1. In that cell they and the perfect crystal were last relaxed with four k-points in place of one, which by itself changed their energies by up to 0.06 eV. The results include those changes, while the structures and the relaxation that follows a capture are the first cell's. Any other charge takes the change of the nearest one that was repeated. Counting from the valence-band top, the first cell alone gave (0/−1) at 0.90 eV.", "At a charge of 0, with four unpaired electrons and 91% of the atoms' spin on one Mn, it has 3 As at 2.47 Å and 1 Sb at 2.66 Å, where Al had 3 As at 2.46 Å and 1 Sb at 2.59 Å. At a charge of −1, with five unpaired electrons and 97% of the atoms' spin on one Mn, it has 3 As at 2.50 Å and 1 Sb at 2.67 Å, where Al had 3 As at 2.46 Å and 1 Sb at 2.59 Å.", "These energies put the crystal 20 meV per atom above its competing phases of other formulas, which is within the functional's error, so it is taken as level with them, which narrows the chemical potentials' range or fixes them.", "At a charge of −1 the defect can capture a hole from the valence-band top, which frees 0.84 eV. The atoms then move, by 1.4 amu^½ Å in mass-weighted distance, and give 0.13 eV to phonons, so the emission peaks at 0.71 eV. Of that relaxation, 0.03 eV is the correction for the cell's size, mostly for the ions' polarisation beyond it. The motion and its forces are only those within the cell. By the forces that set off that motion, the phonons' mean energy is 36 meV, and so the Huang–Rhys factor is 3.6. That makes the band 0.16 eV wide at half its height in the cold, and 0.21 eV at 300 K. The two states' parabolas cross 0.95 eV up, which is the classical barrier to capture without light. Any error in HSE06's gap passes into these energies. Stiff modes rule the phonons' mean energy, so the Huang–Rhys factor is a lower bound. This isn't the light of a transition within Mn's own d or f shells, which wasn't calculated. In our tests of an earlier version of this method in GaN, emission peaks were 0.15 to 0.9 eV too low, or 4 to 26% of its gap.", "Where Mn has a partly filled d or f shell, its levels are less sure, since r²SCAN misplaces such a shell.", "These further numbers aren't settled. A state at a charge of +1 isn't counted, since a carrier is too loosely held for this method to be trusted on its energy. If it is counted, then by r²SCAN's own states, at +4, +2, +1, 0, −1, −2, −3 and −4, (+1/0) lies 0.04 eV above the valence-band top. A carrier in a wide orbital is counted from its band edge there, and moves with it from r²SCAN to HSE06. The energy of so spread a hole depends on the cell. At its one k-point, the perfect crystal's highest filled level lies 0.14 eV below the valence-band top.", "No formation energy is given at a charge of +4, −2, −3 or −4, where the spin that lay lowest in PBEsol had some of its charge in a band, so that the one that was kept may be an excited state.", "The chemical potentials rest on energies at 0 K in r²SCAN, by our DFT code, of the elements, the host and any competing phases, each relaxed within its symmetry and searched for lower magnetic states in small cells. Those phases were picked from lists of known and predicted crystals by earlier calculations and learned potentials' estimates, so one may have been missed. Unmeasured cells that seem to be only the host with a little of the guest weren't counted.", "The formation energy depends only on the difference between the two chemical potentials, and other pairs may give the same."], "on HSE06": ["Our DFT code then relaxed the perfect cell and eleven of the defect's structures in HSE06, on the same lattice. The perfect cell's atoms moved by up to 0.01 Å, which gained 0.00 eV, and the defect's structures were given the same moves beforehand. The valence-band top and the gap of 1.66 eV are HSE06's by our DFT code for the crystal's own cell, whose atoms were relaxed likewise, but on a k-mesh and with its symmetry kept. That widened the gap by 0.01 eV.", "At each structure's end our DFT code searched for a lower electronic state, with the net spin free. The atoms were held in that search, so it can miss a state that is lower only once they have moved. At a charge of −4 it found a state 2.23 eV lower, with a net moment of 4.0 μB, which isn't counted, since a carrier is in a band or a wide orbital there, which gains too much by exchange with itself in so small a cell.", "With r²SCAN, VASP also relaxed the states that are stable or nearly so in a larger supercell, of 128 atoms whose images lie 16.2 Å apart, and corrected them likewise. That changed their energies by +0.09 eV at 0 and +0.02 eV at −1. In that cell they and the perfect crystal were last relaxed with four k-points in place of one, which by itself changed their energies by up to 0.06 eV. HSE06 wasn't run in that cell, and its energies at those charges are given the same changes. Any other charge takes the change of the nearest one that was repeated.", "As the Fermi level rises through the gap, the defect's charge goes from 0 to −1. (0/−1) lies 0.61 eV above the valence-band top and 1.05 eV below the conduction-band bottom. No positive state was found to be stable in the gap.", "Counting from the valence-band top, the study from r²SCAN's energies, in HSE06's gap of 1.65 eV on r²SCAN's structure, has (0/−1) at 0.84 eV.", "At a charge of 0, with four unpaired electrons and 88% of the atoms' spin on one Mn, it has 3 As at 2.49 Å and 1 Sb at 2.71 Å, where Al had 3 As at 2.46 Å and 1 Sb at 2.58 Å. At a charge of −1, with five unpaired electrons and 90% of the atoms' spin on one Mn, it has 3 As at 2.52 Å and 1 Sb at 2.66 Å, where Al had 3 As at 2.46 Å and 1 Sb at 2.58 Å.", "In HSE06 some of the charge is in a band at a charge of +4, −2 and −3, so those are left out.", "The defect's own relaxation in HSE06 gained 0.03 eV at 0, 0.02 eV at −1 and 0.06 eV at −4.", "At a charge of 0 the defect can capture an electron from the conduction-band bottom, which frees 1.05 eV. The atoms then move, by 1.4 amu^½ Å in mass-weighted distance, and give 0.14 eV to phonons, so the emission peaks at 0.91 eV. Of that relaxation, 0.03 eV is the correction for the cell's size, mostly for the ions' polarisation beyond it. The motion and its forces are only those within the cell. By the forces that set off that motion, the phonons' mean energy is 37 meV, and so the Huang–Rhys factor is 3.8. That makes the band 0.17 eV wide at half its height in the cold, and 0.22 eV at 300 K. The two states' parabolas cross 1.5 eV up, which is the classical barrier to capture without light. Any error in HSE06's gap passes into these energies. Stiff modes rule the phonons' mean energy, so the Huang–Rhys factor is a lower bound. This isn't the light of a transition within Mn's own d or f shells, which wasn't calculated. This hybrid's light, as it's calculated here, wasn't checked against measurement.", "Where Mn has a partly filled d or f shell, its levels are less sure, since its starting structures and spins come from semilocal functionals, and a hybrid too can misplace such a shell.", "These further numbers aren't settled. A state at a charge of +1 isn't counted, since a carrier is held only weakly or loosely, and a distortion that wasn't calculated might trap it. If it is counted, then by HSE06's own states, at +4, +1, 0, −1, −2, −3 and −4, (+1/0) lies 0.06 eV above the valence-band top. The energy of so spread a hole depends on the cell. At its one k-point, the perfect crystal's highest filled level lies 0.19 eV below the valence-band top, and the hole gains up to 0.09 eV by exchange with itself."], "on DD-RSH-CAM": ["Our DFT code then relaxed the perfect cell and eleven of the defect's structures in DD-RSH-CAM, on the same lattice. The perfect cell's atoms moved by up to 0.01 Å, which gained 0.00 eV, and the defect's structures were given the same moves beforehand. The valence-band top and the gap of 1.78 eV are DD-RSH-CAM's by our DFT code for the crystal's own cell, whose atoms were relaxed likewise, but on a k-mesh and with its symmetry kept. That hardly changed the gap. DD-RSH-CAM's share of exact exchange falls from 100% at short range to 12% at long range, which is the inverse of the crystal's electronic permittivity, and is half way between at 0.4 Å.", "At each structure's end our DFT code searched for a lower electronic state, with the net spin free. The atoms were held in that search, so it can miss a state that is lower only once they have moved. At a charge of −4 it found a state 4.43 eV lower, with a net moment of 4.0 μB, which isn't counted, since a carrier is in a band or a wide orbital there, which gains too much by exchange with itself in so small a cell.", "With r²SCAN, VASP also relaxed the states that are stable or nearly so in a larger supercell, of 128 atoms whose images lie 16.2 Å apart, and corrected them likewise. That changed their energies by +0.09 eV at 0 and +0.02 eV at −1. In that cell they and the perfect crystal were last relaxed with four k-points in place of one, which by itself changed their energies by up to 0.06 eV. DD-RSH-CAM wasn't run in that cell, and its energies at those charges are given the same changes. Any other charge takes the change of the nearest one that was repeated.", "As the Fermi level rises through the gap, the defect's charge goes from 0 to −1. (0/−1) lies 0.62 eV above the valence-band top and 1.17 eV below the conduction-band bottom. No positive state was found to be stable in the gap.", "Counting from the valence-band top, the study from r²SCAN's energies, in HSE06's gap of 1.7 eV, has (0/−1) at 0.84 eV. That puts (0/−1) 0.81 eV below HSE06's conduction-band bottom.", "At a charge of 0, with four unpaired electrons and 87% of the atoms' spin on one Mn, it has 3 As at 2.54 Å and 1 Sb at 2.78 Å, where Al had 3 As at 2.46 Å and 1 Sb at 2.58 Å. At a charge of −1, with five unpaired electrons and 94% of the atoms' spin on one Mn, it has 3 As at 2.55 Å and 1 Sb at 2.68 Å, where Al had 3 As at 2.46 Å and 1 Sb at 2.58 Å.", "In DD-RSH-CAM some of the charge is in a band at a charge of +4, −2 and −3, so those are left out.", "The defect's own relaxation in DD-RSH-CAM gained 0.11 eV at 0, 0.05 eV at −1 and 0.33 eV at −4.", "At a charge of 0 the defect can capture an electron from the conduction-band bottom, which frees 1.17 eV. The atoms then move, by 1.5 amu^½ Å in mass-weighted distance, and give 0.14 eV to phonons, so the emission peaks at 1.02 eV. Of that relaxation, 0.02 eV is the correction for the cell's size, mostly for the ions' polarisation beyond it. The motion and its forces are only those within the cell. By the forces that set off that motion, the phonons' mean energy is 35 meV, and so the Huang–Rhys factor is 4.1. That makes the band 0.17 eV wide at half its height in the cold, and 0.22 eV at 300 K. The two states' parabolas cross 1.9 eV up, which is the classical barrier to capture without light. Any error in DD-RSH-CAM's gap passes into these energies. Stiff modes rule the phonons' mean energy, so the Huang–Rhys factor is a lower bound. This isn't the light of a transition within Mn's own d or f shells, which wasn't calculated. This hybrid's light, as it's calculated here, wasn't checked against measurement.", "Where Mn has a partly filled d or f shell, its levels are less sure, since its starting structures and spins come from semilocal functionals, and a hybrid too can misplace such a shell.", "These further numbers aren't settled. A state at a charge of +1 isn't counted, since a carrier is held only weakly or loosely, and a distortion that wasn't calculated might trap it. If it is counted, then by DD-RSH-CAM's own states, at +4, +1, 0, −1, −2, −3 and −4, (+1/0) lies 0.12 eV above the valence-band top. The energy of so spread a hole depends on the cell. At its one k-point, the perfect crystal's highest filled level lies 0.19 eV below the valence-band top, and the hole gains up to 0.19 eV by exchange with itself."]}, "run_times": ["HSE06 single point, with a search for lower states, in our DFT code, 2 runs (64 atoms): 253 to 387 s each on 8 vCPUs (AMD EPYC, Intel Xeon).", "HSE06 relaxation, with a search for lower states, in our DFT code, 12 runs (64 atoms): 137 to 2,543 s each on 8 vCPUs (AMD EPYC, Intel Xeon).", "HSE06 band edges of the host in our DFT code, 2 runs (16 atoms): 43 s each on 16 vCPUs (Intel Xeon).", "HSE06 relaxation of the host's own cell in our DFT code (16 atoms): 30 s on 8 vCPUs (AMD EPYC).", "DD-RSH-CAM single point, with a search for lower states, in our DFT code, 2 runs (64 atoms): 509 to 940 s each on 8 vCPUs (Intel Xeon).", "DD-RSH-CAM relaxation, with a search for lower states, in our DFT code, 12 runs (64 atoms): 352 to 6,734 s each on 8 vCPUs (AMD EPYC, Intel Xeon).", "DD-RSH-CAM band edges of the host in our DFT code (16 atoms): 89 s on 16 vCPUs (Intel Xeon).", "DD-RSH-CAM relaxation of the host's own cell in our DFT code (16 atoms): 45 s on 8 vCPUs (AMD EPYC).", "HSE06 single point of a reference in our DFT code, 2 runs (1 to 29 atoms): 7 to 716 s each on 8 vCPUs (AMD EPYC).", "r²SCAN single point, with a search for lower states, in our DFT code, 3 runs (64 atoms): 79 to 213 s each on 8 vCPUs (AMD EPYC, Intel Xeon).", "r²SCAN single point of a reference in our DFT code, 2 runs (1 to 29 atoms): 4 to 75 s each on 8 vCPUs (AMD EPYC)."]}